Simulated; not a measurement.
{"formula": "BaSi7P10", "space_group": "P1", "property": "point defect", "of": {"defect": "Si vacancy", "site": ["Si", "1a", 0.4861, 0.6427, 0.5236]}, "method": {"name": "HSE06 supercell at one k-point, with the atoms held where r²SCAN left them after a search in PBEsol, and corrected for its size", "program": "VASP 6.6.1, with our DFT code for the band gap and the permittivities, and pydefect 0.10.1 for the correction", "known_error": "This sort of defect wasn't checked systematically, but donors' levels deeper than 0.1 eV were 0.3 eV from measured ones on average, and anion vacancies' 0.5 eV."}, "caution": "Some of these results are doubtful; see the notes after them.", "structure": {"cell": {"a": 6.218, "b": 8.157, "c": 8.203, "alpha": 106.8, "beta": 98.75, "gamma": 105.32}, "sites": [["Ba", "1a", -0.002, 0.0011, 0.0004], ["Si", "1a", 0.0407, 0.825, 0.4482], ["Si", "1a", 0.2354, 0.586, 0.0878], ["Si", "1a", 0.4145, 0.2986, 0.7394], ["Si", "1a", 0.4861, 0.6427, 0.5236], ["Si", "1a", 0.5692, 0.0114, 0.3634], ["Si", "1a", 0.6651, 0.3833, 0.1722], ["Si", "1a", 0.9463, 0.4645, 0.6196], ["P", "1a", 0.1008, 0.3566, 0.8182], ["P", "1a", 0.2087, 0.7265, 0.6459], ["P", "1a", 0.2784, 0.092, 0.4575], ["P", "1a", 0.3527, 0.4327, 0.2535], ["P", "1a", 0.4493, 0.8453, 0.0837], ["P", "1a", 0.5436, 0.1678, 0.9136], ["P", "1a", 0.6659, 0.554, 0.7262], ["P", "1a", 0.7554, 0.9069, 0.5576], ["P", "1a", 0.8352, 0.255, 0.3486], ["P", "1a", 0.9178, 0.6393, 0.1659]], "relaxed_in": "r²SCAN", "starting_structure": "a calculated one from the Open Quantum Materials Database"}, "values": {"host_band_gap_eV": 1.38, "stable_charges": [2, 0, -2], "further_charges_may_be_stable": true, "transition_levels": [{"charges": "+2/0", "above_valence_band_eV": 0.07, "below_conduction_band_eV": 1.31}, {"charges": "0/-2", "above_valence_band_eV": 1.12, "below_conduction_band_eV": 0.26}]}, "ground_state": {"method": "r²SCAN", "program": "our DFT code", "energy_above_hull_meV_per_atom": 0, "magnetic_order": "none"}, "notes_on_the_results": {"notes": ["Charges from +2 to −4 were calculated, in a supercell of 54 atoms whose images lie 9.6 Å apart. There, at one mean-value k-point, away from Γ, VASP relaxed 60 defect structures with PBEsol, and then, with r²SCAN, the best at each charge that the defect held. A relaxation stops, often at its first step in the second functional, once it is predicted to gain under 4 meV more in the first or 8 meV in the second, and that gain is counted. One that runs out of steps may have up to 50 meV left. The size correction (after Kumagai and Oba) uses a static permittivity of 13.2 to 14.4 by axis. Of three sites it is on the one that is lowest at a charge of −4, by 0.38 and 0.60 eV in PBEsol. Its other charges were started only there, and on another site its levels may differ. Of the seven sites that Si has, only three were calculated.", "VASP then ran HSE06 on five of the defect's structures and on the perfect cell, with the atoms held. Those are the states that were stable in r²SCAN or might become so, and the hybrid hasn't tested any other charge. The valence-band top is the perfect cell's highest level, moved by r²SCAN's step from its k-point to the true top, and the gap of 1.4 eV is HSE06's by our DFT code.", "As the Fermi level rises through the gap, the defect's charge goes from +2 to 0, then −2. (+2/0) lies 0.07 eV above the valence-band top and 1.31 eV below the conduction-band bottom. It takes more than one electron at once (negative U), and there the charge +1 lies 0.47 eV higher. (0/−2) lies 1.12 eV above the valence-band top and 0.26 eV below the conduction-band bottom. It takes more than one electron at once (negative U), and there the charge −1 lies 0.34 eV higher.", "Counting from the valence-band top, the study from r²SCAN's energies, in the same gap, has (+2/0) at 0.12 eV; (0/−2) at 1.11 eV.", "At a charge of −2, one P atom nearby moves 1.0 Å towards the site, and then has 1 P at 2.24 Å and 2 Si at 2.29 to 2.36 Å, while one other P atom moves 0.6 Å towards the site. At a charge of 0, one P atom nearby moves 2.3 Å, into the empty site, and then has 3 P at 2.19 to 2.22 Å. At a charge of +2, one P atom nearby moves 2.0 Å, into the empty site, and then has 3 P at 2.24 to 2.28 Å.", "At a charge of +2 at least one starting structure didn't settle, or rearranged the whole cell, and is left out. At a charge of −2 or above, the vacancy's holes can bond the anions around it in many ways. So further starting structures brought those anions together, or moved one towards the empty site. The most promising new structures, if any, were also relaxed in r²SCAN, and count where it finds them clearly lower. A still lower one isn't ruled out. That near the valence-band top, and at so high a charge, (+2/0) may not lie in the gap at all, given the error of the correction for the cell's size. That near the conduction-band bottom, and at so high a charge, (0/−2) may not lie in the gap at all, given the error of the correction for the cell's size.", "At a charge of 0 and +2 it has in effect become P on Si's site beside a vacancy of P. No barrier to that change was calculated, so a plain vacancy may persist, with other levels. Only the nearest neighbours are listed, so longer bonds may be left out.", "The study in r²SCAN has these doubts, which the hybrid hasn't tested. With the Fermi level at the valence-band top, P on Si's site and a distant vacancy of P together cost 0.6 eV less, so there this vacancy may turn into such a pair.", "The remaining notes are on the crystal's structure and ground state.", "At its size, the gap in r²SCAN is typically 20 to 40% too narrow, by our tests, and can be under half the real one."]}, "run_times": {"this_property": ["Our DFT code, r²SCAN single point (18 atoms, 36 k-points): 16 s on 4 vCPUs (AMD EPYC).", "Our DFT code, HSE06 single point with band energies (18 atoms, 45 k-points, bands at 5 k-points): 11 min on 32 vCPUs (AMD EPYC).", "Our DFT code, r²SCAN single point with band energies (18 atoms, 60 k-points, bands at 4 k-points): 9 s on 16 vCPUs (AMD EPYC).", "Our DFT code, r²SCAN DFPT Γ-point phonons, permittivity and Born charges with their ground state (18 atoms, 80 k-points, further k-points of its own for the field's response): 3.5 min on 16 vCPUs (AMD EPYC).", "pydefect, finite-size charge corrections, 55 runs: 2 to 3 s each on 4 vCPUs, summing to 2.3 min.", "Its runs, timed or not, include those on the perfect crystal, and the semilocal search for the defect's structures."]}}